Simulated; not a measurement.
{"formula": "NH4NiPO4·H2O", "space_group": "Pmn2_1", "property": "refractive index and optical absorption", "method": {"name": "r²SCAN+U+rVV10 by independent particles, moved to HSE06's gap, without excitons, local fields, phonons or spin–orbit coupling", "program": "dft", "known_error": "We have no test on magnets, and in our tests on 54 other crystals with direct gaps over 1.2 eV, it missed the refractive index measured below the gap by 3% on average."}, "notes": ["In a magnet one shift for all transitions is crude, and those within an ion's own shell, which colour many such crystals, are missing. Its magnetic order, with its orbitals, has less symmetry than the given structure, and so adds to any difference between polarisations. Domains, or warmth, would average that part out. Local fields would lower the index and the absorption most for light polarised perpendicular to its layers. In our tests on four layered semiconductors, that index less the one within the layers was 0.2 to 0.6 too high, so a large birefringence may be half the real one, and a small one many times too small or of the wrong sign.", "The onsets share the error of HSE06's gap. In our tests on 44 magnetic insulators of 3d metals, HSE06 missed the measured gap, mostly an edge of absorption, by 0.7 eV on average, and was usually too wide.", "The remaining notes are on the crystal's structure and ground state.", "In our tests on oxides of divalent Mn or Ni, the gap in r²SCAN with a U was mostly too narrow, by up to 1.8 eV.", "r²SCAN+U+rVV10 can choose the wrong magnetic order, or give one to a crystal that really has none."], "values": {"refractive_index_at_long_wavelengths": 1.63, "electronic_permittivity": 2.65, "refractive_index_at_589_nm": 1.64, "refractive_index_at_589_nm_by_polarisation": {"along a": 1.64, "along b": 1.63, "along c": 1.66}, "birefringence_at_long_wavelengths": 0.03, "birefringence_at_589_nm": 0.031, "abbe_number": 66, "onset_of_direct_absorption_at_1_per_μm_eV": 5.66, "onset_above_band_gap_eV": 0.02, "onset_of_direct_absorption_at_10_per_μm_eV": 6.1, "direct_absorption_at_589_nm_per_μm": 0, "efficiency_of_an_ideal_solar_cell_0.5_μm_thick_by_direct_absorption_percent": 0.0}, "structure": {"cell": {"a": 5.536, "b": 8.746, "c": 4.696}, "sites": [["N", "2a", 0, 0.0282, 0], ["H", "2a", 0, 0.9563, 0.1771], ["H", "2a", 0, 0.9626, 0.8138], ["H", "4b", 0.1402, 0.3115, 0.5565], ["H", "4b", 0.1532, 0.0946, 0.0053], ["Ni", "2a", 0, 0.4803, 0.1411], ["P", "2a", 0, 0.6911, 0.5668], ["O", "2a", 0, 0.2971, 0.4328], ["O", "2a", 0, 0.6671, 0.8869], ["O", "2a", 0, 0.8637, 0.5033], ["O", "4b", 0.2218, 0.6139, 0.4192]], "relaxed_in": "r²SCAN+U+rVV10 (U = 2.4 eV on Ni)", "starting_structure": "a calculated one from the Materials Project"}, "ground_state": {"method": "r²SCAN+U+rVV10", "program": "dft", "energy_above_hull_meV_per_atom": 0, "magnetic_order": "antiferromagnetic"}, "notes_on_the_results": {"notes": ["Every transition is moved up by 1.26 eV, which makes the least direct gap 5.66 eV, as in HSE06. That is also its band gap, to within 0.02 eV.", "The transition across r²SCAN+U+rVV10's least direct gap is weak: its Kane energy 2|p|²/m is 0.02 eV, as a mean over polarisations (0.04 along a, 0.02 along b and 0.00 along c). No transition at that point up to 3.0 eV higher has a mean Kane energy of 1 eV.", "Some polarisation reaches 1 per μm at 5.66 eV, and at 6.06 eV all of them do, a spread of 0.39 eV. By axis, it is first reached at 5.66 eV along a, 5.99 eV along b and 5.66 eV along c. In between, the strongest absorption falls back to 1.8 per μm, at 5.73 eV.", "Up to 13 eV, the mean ε₂, smoothed, has peaks of 0.46 at 6.1 eV, 0.62 at 6.8 eV, 0.69 at 7.2 eV and 2.6 at 11.6 eV."]}, "run_times": {"this_property": ["HSE06 single point with band energies (56 atoms, 12 k-points, bands at 8 k-points, spin-polarised): 4.0 min on 16 vCPUs (AMD EPYC).", "r²SCAN+U+rVV10 single point with independent-particle optics, 2 runs (56 atoms, 96 k-points, spin-polarised): 2.4 min (1 k-point for the optics, 100 empty bands) and 64 min (141 empty bands) on 16 vCPUs (AMD EPYC).", "Together these used 19 vCPU-hours."]}}